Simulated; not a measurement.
{"formula": "Bi2TeS2", "space_group": "R3m", "property": "refractive index and optical absorption", "method": {"name": "r²SCAN+rVV10 by independent particles, moved to HSE06's gap, without excitons, local fields, phonons or spin–orbit coupling", "program": "dft", "known_error": "In our test on PbTe, whose gap spin–orbit coupling nearly closes, this method falsely made it a solar cell of 28% efficiency."}, "notes": ["Local fields would lower the index and the absorption most for light polarised perpendicular to its layers. In our tests on four layered semiconductors, that index less the one within the layers was 0.2 to 0.6 too high, so a large birefringence may be half the real one, and a small one many times too small or of the wrong sign. If p, d or f levels of Bi and Te form a band edge, spin–orbit coupling mixes them, which can brighten a weak or forbidden transition, though not one that parity forbids, and can shrink the spread between polarisations.", "The onsets share the error of HSE06's gap. In our tests on 56 compounds of Tl, Pb or Bi, HSE06 without spin–orbit coupling missed the measured gap by 0.5 eV on average, and was usually too wide.", "The remaining notes are on the crystal's structure and ground state.", "The ground state's two gaps alone don't show whether spin–orbit coupling has inverted the bands.", "Without spin–orbit coupling, the gap in r²SCAN+rVV10 of a compound of Pb, Bi or Po can be far wider than the real one, as it is in PbTe and Bi₂Te₃.", "With spin–orbit coupling a gap in r²SCAN+rVV10 is usually too narrow, unless the bands are inverted, so it needn't be nearer the real one than the gap without."], "caution": "Some of these results are doubtful; see the notes after them.", "structure": {"cell": {"a": 4.135, "c": 29.172}, "sites": [["Bi", "3a", 0, 0, 0], ["Bi", "3a", 0, 0, 0.2097], ["Te", "3a", 0, 0, 0.3957], ["S", "3a", 0, 0, 0.6035], ["S", "3a", 0, 0, 0.829]], "relaxed_in": "r²SCAN+rVV10", "starting_structure": "a calculated one, made by putting other elements into a structure from the Materials Project or the Crystallography Open Database and relaxing it with the learned potential PET-OMat"}, "values": {"refractive_index_at_long_wavelengths": 3.97, "electronic_permittivity": 15.7, "refractive_index_at_589_nm": 5.12, "refractive_index_at_589_nm_by_polarisation": {"across c": 5.33, "along c": 4.67}, "birefringence_at_long_wavelengths": 0.305, "birefringence_at_589_nm": 0.655, "abbe_number": null, "onset_of_direct_absorption_at_1_per_μm_eV": 1.3, "onset_above_band_gap_eV": 0.15, "onset_of_direct_absorption_at_10_per_μm_eV": 1.84, "direct_absorption_at_589_nm_per_μm": 18, "efficiency_of_an_ideal_solar_cell_0.5_μm_thick_by_direct_absorption_percent": 29.3}, "ground_state": {"method": "r²SCAN+rVV10", "program": "dft", "energy_above_hull_meV_per_atom": 21, "magnetic_order": "none"}, "notes_on_the_results": {"notes": ["Spin–orbit coupling takes much of HSE06's gap, so this spectrum, which lacks it, may be far from the real one.", "Every transition is moved up by 0.22 eV, which makes the least direct gap 1.15 eV, as in HSE06. That is also its band gap.", "The transition across r²SCAN+rVV10's least direct gap, at Γ, is weak: its Kane energy 2|p|²/m is 0.61 eV, as a mean over polarisations (0.00 across c and 1.8 along c). The first transition at that point whose mean Kane energy is 1 eV or more lies 0.50 eV higher.", "Some polarisation reaches 1 per μm at 1.22 eV, and at 1.33 eV all of them do, a spread of 0.11 eV. By axis, it is first reached at 1.33 eV across c and 1.22 eV along c.", "Up to 8 eV, the mean ε₂, smoothed, has a peak of 34 at 3.3 eV.", "Light of 589 nm lies above the direct gap, so the index there is the real part of a complex one, which we haven't tested and which can change fast with the wavelength. The mean index rises by 0.4886 from 656 to 486 nm, for an Abbe number of 8.4, which doesn't count, since the crystal absorbs at or near those wavelengths.", "Sunlight (AM1.5G) offers 42.2 mA/cm² above the band gap of 1.15 eV, of which a film 500 nm thick on a mirror, with no reflection at its front, absorbs 37.0. With only the radiative loss of a perfect absorber with that gap, a film's efficiency would be 29.3%.", "Spin–orbit coupling, which is left out, narrows the least direct gap by 0.84 eV, and may move the onsets by as much. A solar cell's efficiency could be far from this one.", "Spin–orbit coupling may invert these bands, which would make this spectrum's edge false."]}, "run_times": {"this_property": ["HSE06 single point with band energies (5 atoms, 121 k-points, bands at 4 k-points): 77 s on 16 vCPUs (AMD EPYC).", "r²SCAN+rVV10 single point with independent-particle optics, 2 runs (5 atoms, 338 k-points): 14 s (1 k-point for the optics, 9 empty bands) and 9.2 min (27 empty bands) on 4 vCPUs (AMD EPYC).", "Together these used 58 vCPU-minutes."]}}